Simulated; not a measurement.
{"formula": "La2Pd4AlSn", "space_group": "P-3m1", "property": "relaxed structure and formation energy", "method": {"name": "r²SCAN", "program": "dft", "known_error": "On alloys and other crystals with few anions or none in our tests, it missed measured formation enthalpies by 0.05 eV per atom and volumes by 1.5% on average. Its competing phases and elements may have used any of our builds. Put on one zero, their energies agreed within 0.13 meV per atom in nine of ten, but about one magnetic run in fifty ended in another state."}, "notes": ["A learned potential took the relaxation's first steps, and DFT finished it. No distortion of lower symmetry was looked for, except any that an order of spins or orbitals brings, so the crystal may be unstable against one.", "The values with spin–orbit coupling rest on a further run, with no atom moved. All the others leave it out.", "The hull is built from a list of measured and predicted phases of these elements, in the same method. Most of those were relaxed by a learned potential and then loosely by DFT, which in a few left the potential's cell as it was.", "In our tests the cohesive energies of 22 transition metals missed by 0.4 eV per atom on average, and a compound carries its elements' errors in proportion.", "The states at the Fermi level are averaged over about 0.1 eV.", "A label such as Pd1 counts that element's sites, in the structure's order.", "The formation energy is relative to double hcp La, fcc Pd (ferromagnetic in r²SCAN, unlike the real metal; the moments lower that metal by about 10 meV per Pd atom), fcc Al and grey Sn.", "Our list of phases has no other structure of this formula, so none was compared.", "r²SCAN puts grey tin, the reference for Sn, about 0.1 eV per atom too far below white tin, the metal (against the real difference in Mehl et al., arXiv:2010.07168). So a metal's formation energy can be about 0.1 eV too high for each Sn atom, as our fit to measured intermetallics also finds, with a wide scatter. That changes its energy above the hull only where elemental Sn is a competing phase."], "structure": {"cell": {"a": 4.54, "c": 9.649}, "sites": [["La", "2d", "1/3", "2/3", 0.2479], ["Pd", "2d", "1/3", "2/3", 0.5773], ["Pd", "2d", "1/3", "2/3", 0.9373], ["Al", "1a", 0, 0, 0], ["Sn", "1b", 0, 0, 0.5]], "relaxed_in": "r²SCAN", "before_relaxation": {"source": "a calculated one from the Open Quantum Materials Database", "space_group": "P-3m1", "cell": {"a": 4.53, "c": 9.637}, "sites": [["La", "2d", "1/3", "2/3", 0.2471], ["Pd", "2d", "1/3", "2/3", 0.5816], ["Pd", "2d", "1/3", "2/3", 0.9326], ["Al", "1a", 0, 0, 0], ["Sn", "1b", 0, 0, 0.5]]}}, "values": {"formation_energy_eV_per_atom": -0.873, "energy_above_hull_meV_per_atom": 61, "cohesive_energy_eV_per_atom": 4.76, "band_gap_eV": 0.0, "states_at_fermi_level_per_eV_per_atom": 0.59, "unenhanced_sommerfeld_coefficient_mJ_per_K2_per_mol_of_atoms": 1.39, "density_g_per_cm3": 8.19, "volume_Å3_per_atom": 21.53, "magnetic_order": "none", "formation_energy_with_spin_orbit_eV_per_atom": -0.871, "band_gap_with_spin_orbit_eV": 0.0, "states_at_fermi_level_with_spin_orbit_per_eV_per_atom": 0.59, "dimensions_of_bonding": 3, "is_polar": false, "nearest_neighbours_Å": {"Pd–Al": 2.69, "Pd–Sn": 2.73, "La–Pd": 3.0}, "neighbours": {"La": "8 Pd at 3.00 to 3.18 Å, 3 Al at 3.55 Å and 3 Sn at 3.58 Å", "Pd1": "3 Sn at 2.73 Å, 4 Pd (3 at 3.02 and 1 at 3.47 Å) and 4 La (3 at 3.12 and 1 at 3.18 Å)", "Pd2": "3 Al at 2.69 Å, 4 Pd (3 at 2.89 and 1 at 3.47 Å) and 4 La (1 at 3.00 and 3 at 3.17 Å)", "Al": "6 Pd at 2.69 Å and 6 La at 3.55 Å [distorted icosahedron]", "Sn": "6 Pd at 2.73 Å and 6 La at 3.58 Å [distorted icosahedron]"}, "lowest_mixture_of_other_formulas": [{"formula": "La2Pd6Al", "space_group": "R-3m", "share_of_atoms": 0.375, "formation_energy_eV_per_atom": -0.894, "structure_is_by_analogy": true}, {"formula": "LaPdSn", "space_group": "P-62m", "share_of_atoms": 0.25, "formation_energy_eV_per_atom": -0.985, "structure_is_from": "the Materials Project"}, {"formula": "La2Pd2Sn", "space_group": "P4/mbm", "share_of_atoms": 0.208, "formation_energy_eV_per_atom": -0.951, "structure_is_by_analogy": true}, {"formula": "PdAl", "space_group": "P2_13", "share_of_atoms": 0.167, "formation_energy_eV_per_atom": -0.926, "structure_is_from": "the Materials Project"}], "energy_above_that_mixture_meV_per_atom": 61}, "notes_on_the_results": {"notes": ["No lower state came from starting with parallel or opposed spins. The first, coarse run had moments, which died in the relaxation."]}, "run_times": {"relaxation_and_ground_state": ["The learned potential PET-MAD, first guess at the structure, which DFT may not use (8 atoms): 9 s on 4 vCPUs (AMD EPYC).", "r²SCAN single point, 8 runs (8 atoms): from 10 s (243 k-points, light settings) to 37 s (243 k-points, spin-polarised, light settings) on 4 vCPUs (Intel Xeon), summing to 3.2 min.", "r²SCAN single point, 4 runs (16 atoms, 128 k-points, spin-polarised, light settings): 14 to 27 s each on 16 vCPUs (Intel Xeon), summing to 86 s.", "r²SCAN relaxation, 2 runs (8 atoms, 243 k-points, spin-polarised, 5 steps): 16 to 18 s each on 16 vCPUs (Intel Xeon).", "r²SCAN single point with band energies (8 atoms, 300 k-points, bands at 191 k-points): 12 s on 16 vCPUs (Intel Xeon).", "r²SCAN single point with density of states (8 atoms, 144 k-points, 1,152-point k-mesh for the density of states): 27 s on 4 vCPUs (Intel Xeon).", "r²SCAN+SOC single point with density of states (8 atoms, 144 k-points, 1,152-point k-mesh for the density of states): 21 s on 16 vCPUs (Intel Xeon).", "Together these used 56 vCPU-minutes."]}}